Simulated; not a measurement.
{"formula": "La2NiPtC", "space_group": "P4/mmm", "property": "relaxed structure and formation energy", "method": {"name": "r²SCAN", "program": "our DFT code", "known_error": "On alloys and other crystals with few anions or none in our tests, it missed measured formation enthalpies by 0.05 eV per atom and volumes by 1.5% on average. Its competing phases and elements may have used any of our builds. Put on one zero, their energies agreed within 0.13 meV per atom in nine of ten, but about one magnetic run in fifty ended in another state."}, "notes": ["A learned potential took the relaxation's first steps, and DFT finished it. No distortion of lower symmetry was looked for, except any that an order of spins or orbitals brings, so the crystal may be unstable against one.", "The values with spin–orbit coupling rest on a further run, with no atom moved. All the others leave it out. In our tests on six compounds, our DFT code and VASP differed by 0.01 eV per atom on average in the coupling's effect on the formation energy.", "The hull is built from a list of measured and predicted phases of these elements, in the same method. Most of those were relaxed by a learned potential and then loosely by DFT, which in a few left the potential's cell as it was.", "In our tests the cohesive energies of 22 transition metals missed by 0.4 eV per atom on average, and a compound carries its elements' errors in proportion.", "The states at the Fermi level are averaged over about 0.1 eV.", "Our list of phases has no other structure of this formula, so none was compared."], "structure": {"cell": {"a": 5.311, "c": 3.614}, "sites": [["La", "2e", 0, 0.5, 0.5], ["Ni", "1a", 0, 0, 0], ["Pt", "1c", 0.5, 0.5, 0], ["C", "1b", 0, 0, 0.5]], "relaxed_in": "r²SCAN", "before_relaxation": {"source": "a calculated one from the Alexandria database", "space_group": "P4/mmm", "cell": {"a": 5.302, "c": 3.652}, "sites": [["La", "2e", 0, 0.5, 0.5], ["Ni", "1a", 0, 0, 0], ["Pt", "1c", 0.5, 0.5, 0], ["C", "1b", 0, 0, 0.5]]}}, "values": {"formation_energy_eV_per_atom": -0.623, "energy_above_hull_meV_per_atom": 77, "cohesive_energy_eV_per_atom": 5.78, "band_gap_eV": 0.0, "states_at_fermi_level_per_eV_per_atom": 0.47, "unenhanced_sommerfeld_coefficient_mJ_per_K2_per_mol_of_atoms": 1.11, "density_g_per_cm3": 8.85, "volume_Å3_per_atom": 20.39, "magnetic_order": "none", "formation_energy_with_spin_orbit_eV_per_atom": -0.602, "band_gap_with_spin_orbit_eV": 0.0, "states_at_fermi_level_with_spin_orbit_per_eV_per_atom": 0.46, "dimensions_of_bonding": 3, "is_polar": false, "nearest_neighbours_Å": {"Ni–C": 1.81, "La–C": 2.66, "La–Pt": 3.21}, "neighbours": {"La": "2 C at 2.66 Å (180° apart), 4 Ni at 3.21 Å, 4 Pt at 3.21 Å and 6 La (2 at 3.61 and 4 at 3.76 Å)", "Ni": "2 C at 1.81 Å (180° apart) and 8 La at 3.21 Å", "Pt": "8 La at 3.21 Å and 2 Pt at 3.61 Å", "C": "2 Ni at 1.81 Å (180° apart) and 4 La at 2.66 Å [CNi₂La₄ octahedron]"}, "shortest_distances_of_other_pairs_Å": {"Ni–Ni": 3.61, "Ni–Pt": 3.76}, "lowest_mixture_of_other_formulas": [{"formula": "La4Pt3", "space_group": "R-3c", "share_of_atoms": 0.467, "formation_energy_eV_per_atom": -1.126, "structure_is_from": "Alexandria"}, {"formula": "LaNiC2", "space_group": "Amm2", "share_of_atoms": 0.339, "formation_energy_eV_per_atom": -0.342, "structure_is_from": "the Materials Project"}, {"formula": "La2Ni5C3", "space_group": "P4/mbm", "share_of_atoms": 0.101, "formation_energy_eV_per_atom": -0.322, "structure_is_from": "the Materials Project"}, {"formula": "La7Ni16", "space_group": "I-42m", "share_of_atoms": 0.093, "formation_energy_eV_per_atom": -0.278, "structure_is_from": "the Materials Project"}], "energy_above_that_mixture_meV_per_atom": 77}, "notes_on_the_results": {"notes": ["The formation energy is relative to double hcp La, ferromagnetic fcc Ni, fcc Pt and graphite.", "No lower state came from starting with parallel or opposed spins."]}, "run_times": {"relaxation_and_ground_state": ["The learned potential PET-OMat, first guess at the structure, which DFT may not use (5 atoms): 7 s on 4 vCPUs (Intel Xeon).", "Our DFT code, r²SCAN single point, 12 runs: from 4 s (5 atoms, 320 k-points, light settings) to 44 s (10 atoms, 160 k-points, spin-polarised, light settings) on 4 vCPUs, summing to 2.6 min.", "Our DFT code, r²SCAN relaxation (5 atoms, 350 k-points, 4 steps): 18 s on 4 vCPUs (Intel Xeon).", "Our DFT code, r²SCAN single point with band energies (5 atoms, 432 k-points, bands at 213 k-points): 21 s on 4 vCPUs (Intel Xeon).", "Our DFT code, r²SCAN single point with density of states (5 atoms, 250 k-points, 2,000-point k-mesh for the density of states): 18 s on 4 vCPUs (Intel Xeon).", "Our DFT code, r²SCAN+SOC single point with density of states (5 atoms, 250 k-points, 2,000-point k-mesh for the density of states): 13 s on 16 vCPUs (AMD EPYC).", "Together these used 18 vCPU-minutes."]}}